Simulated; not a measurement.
{"formula": "Mn2Pd3Sb", "space_group": "P-3m1", "property": "plasma frequency and Fermi velocity", "method": {"name": "r²SCAN", "program": "The DFT code and BoltzTraP2 26.3.1", "known_error": "In our tests on 28 metals, its plasma frequencies missed the measured ones by 13% in the median and were mostly too high, most of all in the magnets Fe and FeSn, at 1.7 and 2.6 times the measured."}, "notes": ["BoltzTraP2 interpolated the bands from 303 irreducible k-points. The sums over the Fermi surface are at 300 K, without spin–orbit coupling. The plasma frequency is Drude's, unscreened. All electrons are taken to have one mean free path λ, which isn't calculated. Correlations that make electrons heavier are left out.", "These are the figures of the magnetic order that is given, and can change much with that order.", "The remaining notes are on the crystal's structure and ground state.", "r²SCAN can give a metal moments that are too large, or that the real one lacks, and can choose the wrong order.", "r²SCAN's large moments on Mn made several metals' volumes over 5% too large in our tests."], "values": {"plasma_frequency_eV": 4.35, "rms_fermi_velocity_1e5_m_per_s": 5.73, "resistivity_times_mean_free_path_1e-16_ohm_m2": 15.5, "lowest_plasma_frequency_eV": 3.71, "highest_plasma_frequency_eV": 4.63, "resistivity_times_mean_free_path_along_best_axis_1e-16_ohm_m2": 13.6, "resistivity_times_mean_free_path_along_worst_axis_1e-16_ohm_m2": 21.3, "spin_polarisation_of_current_percent": 29}, "structure": {"cell": {"a": 4.487, "c": 11.093}, "sites": [["Mn", "1a", 0, 0, 0], ["Mn", "1b", 0, 0, 0.5], ["Mn", "2d", "1/3", "2/3", 0.1576], ["Pd", "2c", 0, 0, 0.2446], ["Pd", "2d", "1/3", "2/3", 0.4184], ["Pd", "2d", "1/3", "2/3", 0.9196], ["Sb", "2d", "1/3", "2/3", 0.6713]], "relaxed_in": "r²SCAN", "starting_structure": "a calculated one from the Alexandria database"}, "ground_state": {"method": "r²SCAN", "program": "dft", "energy_above_hull_meV_per_atom": 48, "magnetic_order": "ferrimagnetic"}, "notes_on_the_results": {"notes": ["The plasma frequency is 4.63 eV in the ab plane and 3.71 along c, with a root mean square of 4.35.", "The resistivity times λ is 13.6 × 10⁻¹⁶ Ω m² in the ab plane and 21.3 along c, with a harmonic mean of 15.5.", "The mean plasma frequency is 3.49 eV for the majority spin and 2.60 eV for the minority spin, which add in squares. In these sums the two spins have 0.20 and 0.15 states per eV and atom, with root-mean-square velocities of 6.12 and 5.19 × 10⁵ m/s. With one relaxation time, the current's spin polarisation is 29%, in favour of the majority spin."]}, "run_times": {"this_property": ["r²SCAN single point with band energies, 5 runs (12 atoms, 605 k-points, spin-polarised): from 25 s (bands at 60 k-points) to 1.7 min (bands at 320 k-points) on 16 vCPUs, summing to 5.5 min.", "BoltzTraP2, band interpolation and Boltzmann transport, 3 runs (12 atoms, 14 bands): from 8 s (60 irreducible k-points) to 10 s (119 irreducible k-points) on 4 vCPUs (AMD EPYC), summing to 27 s.", "Together these used 90 vCPU-minutes."]}}